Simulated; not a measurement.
{"formula": "NH4V(HPO3)2", "space_group": "Cmc2_1", "property": "infrared spectrum", "method": {"name": "r²SCAN+U+rVV10 (U = 1 eV on V), from the harmonic vibrations at Γ and the Born charges, with those charges from Berry phases, and with the electronic permittivity in HSE06", "program": "dft", "known_error": "In our tests of r²SCAN on 200 measured infrared and Raman lines of 41 crystals, half of the frequencies were within 1.6% and nine in ten within 7%, soft ones worst, but no intensity was compared with a measurement; none of those tests was on a magnet."}, "notes": ["In our tests HSE06's electronic permittivity was 5% below the measured one in MnO, and 7 to 25% below PBEsol+U's in four oxides.", "By symmetry, the optical modes are 19A2, seen in Raman spectra alone; and 28A1 + 18B1 + 28B2, seen in both Raman and infrared spectra.", "Only a few kinds of bond are examined in naming a mode's motion, so it may also stretch others.", "The magnetic order has less symmetry than the atoms, and the modes are averaged over its domains, so any splitting that it causes is left out.", "The lines are at their harmonic, transverse frequencies. Stability away from Γ wasn't calculated. Intensities are areas, averaged over directions and for a mole of the formula as it's written. A relative one has the largest as 100, and is null where symmetry forbids the line. Brackets give the direction of the field that is absorbed. Only the main shares of the kinetic energy are given.", "Harmonic stretches of bonds to H lie several per cent above the real ones.", "The remaining notes are on the crystal's structure and ground state.", "In our tests on oxides, the gap in r²SCAN with a U missed measured ones by 0.5 eV on average, and was about as often too wide as too narrow.", "r²SCAN+U+rVV10 can choose the wrong magnetic order, or give one to a crystal that really has none.", "With a U, an order of the d orbitals can distort a crystal far more than it really does."], "caution": "Some of these results are doubtful; see the notes after them.", "values": {"infrared_active_lines": 74, "strongest_line_cm-1": 1033, "its_intensity_km_per_mol": 1528, "total_intensity_km_per_mol": 12433, "highest_polar_longitudinal_frequency_cm-1": 3537, "lines": [{"frequency_cm-1": 50, "symmetry": "A2", "relative_intensity": null, "raman_active": true, "kinetic_energy": "O 47%, P 27%, V 24%", "motion": "shifts HPO₃ groups"}, {"frequency_cm-1": 52, "symmetry": "A1 (∥ c)", "relative_intensity": 0, "raman_active": true, "kinetic_energy": "O 42%, P 27%, V 27%", "motion": "shifts HPO₃ groups"}, {"frequency_cm-1": 71, "symmetry": "B1 (∥ a)", "relative_intensity": 0, "raman_active": true, "kinetic_energy": "O 99%", "motion": "turns HPO₃ groups"}, {"frequency_cm-1": 72, "symmetry": "A2", "relative_intensity": null, "raman_active": true, "kinetic_energy": "O 96%", "motion": "turns HPO₃ groups"}, {"frequency_cm-1": 83, "symmetry": "B2 (∥ b)", "relative_intensity": 0, "raman_active": true, "kinetic_energy": "O 45%, P 30%, V 24%", "motion": "shifts HPO₃ groups"}, {"frequency_cm-1": 91, "symmetry": "A2", "relative_intensity": null, "raman_active": true, "kinetic_energy": "O 73%"}, {"frequency_cm-1": 100, "symmetry": "B1 (∥ a)", "relative_intensity": 0, "raman_active": true, "kinetic_energy": "O 82%"}, {"frequency_cm-1": 112, "symmetry": "A1 (∥ c)", "relative_intensity": 0, "raman_active": true, "kinetic_energy": "O 67%, P 15%"}, {"frequency_cm-1": 133, "symmetry": "B2 (∥ b)", "relative_intensity": 1, "raman_active": true, "kinetic_energy": "O 79%, P 16%"}, {"frequency_cm-1": 154, "symmetry": "A2", "relative_intensity": null, "raman_active": true, "kinetic_energy": "N 58%, H 25%", "motion": "shifts NH₄ groups"}, {"frequency_cm-1": 155, "symmetry": "B1 (∥ a)", "relative_intensity": 4, "raman_active": true, "kinetic_energy": "N 63%, H 25%", "motion": "shifts NH₄ groups"}, {"frequency_cm-1": 181, "symmetry": "B1 (∥ a)", "relative_intensity": 0, "raman_active": true, "kinetic_energy": "O 98%", "motion": "turns HPO₃ groups"}, {"frequency_cm-1": 181, "symmetry": "A2", "relative_intensity": null, "raman_active": true, "kinetic_energy": "O 97%", "motion": "turns HPO₃ groups"}, {"frequency_cm-1": 188, "symmetry": "B2 (∥ b)", "relative_intensity": 1, "raman_active": true, "kinetic_energy": "N 53%, H 22%", "motion": "shifts NH₄ groups"}, {"frequency_cm-1": 192, "symmetry": "A1 (∥ c)", "relative_intensity": 4, "raman_active": true, "kinetic_energy": "N 54%, H 26%, O 15%", "motion": "shifts NH₄ groups"}, {"frequency_cm-1": 212, "symmetry": "B2 (∥ b)", "relative_intensity": 2, "raman_active": true, "kinetic_energy": "N 42%, O 25%, P 18%"}, {"frequency_cm-1": 227, "symmetry": "A2", "relative_intensity": null, "raman_active": true, "kinetic_energy": "O 52%, H 27%, P 15%"}, {"frequency_cm-1": 227, "symmetry": "A1 (∥ c)", "relative_intensity": 8, "raman_active": true, "kinetic_energy": "N 50%, O 19%, H 15%", "motion": "shifts NH₄ groups"}, {"frequency_cm-1": 240, "symmetry": "A1 (∥ c)", "relative_intensity": 1, "raman_active": true, "kinetic_energy": "O 42%, P 25%, H 18%"}, {"frequency_cm-1": 243, "symmetry": "B1 (∥ a)", "relative_intensity": 1, "raman_active": true, "kinetic_energy": "O 62%, H 15%, P 15%"}, {"frequency_cm-1": 259, "symmetry": "A1 (∥ c)", "relative_intensity": 2, "raman_active": true, "kinetic_energy": "O 57%, P 28%"}, {"frequency_cm-1": 261, "symmetry": "B2 (∥ b)", "relative_intensity": 0, "raman_active": true, "kinetic_energy": "O 68%, P 21%", "motion": "turns HPO₃ groups"}, {"frequency_cm-1": 262, "symmetry": "B1 (∥ a)", "relative_intensity": 0, "raman_active": true, "kinetic_energy": "H 52%, O 34%"}, {"frequency_cm-1": 275, "symmetry": "B2 (∥ b)", "relative_intensity": 0, "raman_active": true, "kinetic_energy": "H 47%, N 33%"}, {"frequency_cm-1": 278, "symmetry": "A2", "relative_intensity": null, "raman_active": true, "kinetic_energy": "H 50%, O 40%"}, {"frequency_cm-1": 278, "symmetry": "A1 (∥ c)", "relative_intensity": 0, "raman_active": true, "kinetic_energy": "H 47%, O 30%"}, {"frequency_cm-1": 281, "symmetry": "B2 (∥ b)", "relative_intensity": 2, "raman_active": true, "kinetic_energy": "O 66%, V 15%", "motion": "turns HPO₃ groups"}, {"frequency_cm-1": 289, "symmetry": "A2", "relative_intensity": null, "raman_active": true, "kinetic_energy": "O 57%, H 24%", "motion": "turns HPO₃ groups"}, {"frequency_cm-1": 289, "symmetry": "B2 (∥ b)", "relative_intensity": 0, "raman_active": true, "kinetic_energy": "H 47%, P 19%, O 19%"}, {"frequency_cm-1": 291, "symmetry": "B1 (∥ a)", "relative_intensity": 4, "raman_active": true, "kinetic_energy": "O 53%, H 32%"}, {"frequency_cm-1": 291, "symmetry": "A1 (∥ c)", "relative_intensity": 0, "raman_active": true, "kinetic_energy": "O 57%, H 24%"}, {"frequency_cm-1": 331, "symmetry": "B2 (∥ b)", "relative_intensity": 46, "raman_active": true, "kinetic_energy": "O 53%, V 46%", "motion": "stretches V–O"}, {"frequency_cm-1": 333, "symmetry": "A1 (∥ c)", "relative_intensity": 0, "raman_active": true, "kinetic_energy": "O 47%, V 46%"}, {"frequency_cm-1": 342, "symmetry": "A2", "relative_intensity": null, "raman_active": true, "kinetic_energy": "O 57%, V 39%"}, {"frequency_cm-1": 345, "symmetry": "B1 (∥ a)", "relative_intensity": 62, "raman_active": true, "kinetic_energy": "O 58%, V 40%"}, {"frequency_cm-1": 356, "symmetry": "A1 (∥ c)", "relative_intensity": 5, "raman_active": true, "kinetic_energy": "V 67%"}, {"frequency_cm-1": 363, "symmetry": "B2 (∥ b)", "relative_intensity": 0, "raman_active": true, "kinetic_energy": "V 62%, P 24%"}, {"frequency_cm-1": 404, "symmetry": "B1 (∥ a)", "relative_intensity": 0, "raman_active": true, "kinetic_energy": "H 94%", "motion": "turns NH₄ groups"}, {"frequency_cm-1": 410, "symmetry": "A2", "relative_intensity": null, "raman_active": true, "kinetic_energy": "H 94%", "motion": "turns NH₄ groups"}, {"frequency_cm-1": 452, "symmetry": "A2", "relative_intensity": null, "raman_active": true, "kinetic_energy": "O 66%, P 23%", "motion": "bends HPO₃ groups"}, {"frequency_cm-1": 453, "symmetry": "B1 (∥ a)", "relative_intensity": 0, "raman_active": true, "kinetic_energy": "O 65%, P 22%", "motion": "bends HPO₃ groups"}, {"frequency_cm-1": 455, "symmetry": "A1 (∥ c)", "relative_intensity": 0, "raman_active": true, "kinetic_energy": "O 72%, P 20%", "motion": "bends HPO₃ groups"}, {"frequency_cm-1": 455, "symmetry": "B2 (∥ b)", "relative_intensity": 0, "raman_active": true, "kinetic_energy": "O 71%, P 21%", "motion": "bends HPO₃ groups"}, {"frequency_cm-1": 490, "symmetry": "A1 (∥ c)", "relative_intensity": 0, "raman_active": true, "kinetic_energy": "O 75%, P 18%", "motion": "bends HPO₃ groups"}, {"frequency_cm-1": 490, "symmetry": "B2 (∥ b)", "relative_intensity": 0, "raman_active": true, "kinetic_energy": "O 76%, P 18%", "motion": "bends HPO₃ groups"}, {"frequency_cm-1": 513, "symmetry": "A2", "relative_intensity": null, "raman_active": true, "kinetic_energy": "O 74%, P 15%", "motion": "bends HPO₃ groups"}, {"frequency_cm-1": 514, "symmetry": "B1 (∥ a)", "relative_intensity": 2, "raman_active": true, "kinetic_energy": "O 74%", "motion": "bends HPO₃ groups"}, {"frequency_cm-1": 536, "symmetry": "A1 (∥ c)", "relative_intensity": 16, "raman_active": true, "kinetic_energy": "O 53%, P 45%", "motion": "bends HPO₃ groups"}, {"frequency_cm-1": 561, "symmetry": "B2 (∥ b)", "relative_intensity": 0, "raman_active": true, "kinetic_energy": "O 59%, P 38%", "motion": "bends HPO₃ groups"}, {"frequency_cm-1": 664, "symmetry": "A1 (∥ c)", "relative_intensity": 18, "raman_active": true, "kinetic_energy": "O 61%, P 31%", "motion": "bends HPO₃ groups"}, {"frequency_cm-1": 695, "symmetry": "B2 (∥ b)", "relative_intensity": 0, "raman_active": true, "kinetic_energy": "O 62%, P 28%", "motion": "bends HPO₃ groups"}, {"frequency_cm-1": 998, "symmetry": "B2 (∥ b)", "relative_intensity": 2, "raman_active": true, "kinetic_energy": "O 87%", "motion": "stretches P–O symmetrically"}, {"frequency_cm-1": 999, "symmetry": "A1 (∥ c)", "relative_intensity": 0, "raman_active": true, "kinetic_energy": "O 86%", "motion": "stretches P–O symmetrically"}, {"frequency_cm-1": 1001, "symmetry": "B1 (∥ a)", "relative_intensity": 12, "raman_active": true, "kinetic_energy": "P 43%, O 36%, H 21%", "motion": "stretches P–O antisymmetrically"}, {"frequency_cm-1": 1003, "symmetry": "A2", "relative_intensity": null, "raman_active": true, "kinetic_energy": "P 44%, O 39%, H 17%", "motion": "stretches P–O antisymmetrically"}, {"frequency_cm-1": 1013, "symmetry": "B2 (∥ b)", "relative_intensity": 4, "raman_active": true, "kinetic_energy": "H 78%, P 15%", "motion": "bends HPO₃ groups"}, {"frequency_cm-1": 1015, "symmetry": "A1 (∥ c)", "relative_intensity": 0, "raman_active": true, "kinetic_energy": "H 80%", "motion": "bends HPO₃ groups"}, {"frequency_cm-1": 1028, "symmetry": "B1 (∥ a)", "relative_intensity": 31, "raman_active": true, "kinetic_energy": "H 63%, O 29%", "motion": "bends HPO₃ groups"}, {"frequency_cm-1": 1028, "symmetry": "A2", "relative_intensity": null, "raman_active": true, "kinetic_energy": "H 79%, O 20%", "motion": "bends HPO₃ groups"}, {"frequency_cm-1": 1029, "symmetry": "A2", "relative_intensity": null, "raman_active": true, "kinetic_energy": "H 47%, P 33%, O 19%"}, {"frequency_cm-1": 1031, "symmetry": "A1 (∥ c)", "relative_intensity": 0, "raman_active": true, "kinetic_energy": "O 59%, P 29%", "motion": "stretches P–O antisymmetrically"}, {"frequency_cm-1": 1032, "symmetry": "B2 (∥ b)", "relative_intensity": 35, "raman_active": true, "kinetic_energy": "O 58%, P 25%, H 17%", "motion": "stretches P–O antisymmetrically"}, {"frequency_cm-1": 1033, "symmetry": "B1 (∥ a)", "relative_intensity": 100, "raman_active": true, "kinetic_energy": "H 57%, P 29%", "motion": "bends HPO₃ groups"}, {"frequency_cm-1": 1034, "symmetry": "A1 (∥ c)", "relative_intensity": 0, "raman_active": true, "kinetic_energy": "H 54%, P 26%, O 20%", "motion": "bends HPO₃ groups"}, {"frequency_cm-1": 1037, "symmetry": "B2 (∥ b)", "relative_intensity": 86, "raman_active": true, "kinetic_energy": "H 51%, P 30%, O 19%", "motion": "bends HPO₃ groups"}, {"frequency_cm-1": 1070, "symmetry": "A1 (∥ c)", "relative_intensity": 14, "raman_active": true, "kinetic_energy": "O 76%, H 15%", "motion": "stretches P–O symmetrically"}, {"frequency_cm-1": 1081, "symmetry": "B2 (∥ b)", "relative_intensity": 7, "raman_active": true, "kinetic_energy": "O 64%, H 28%", "motion": "stretches P–O"}, {"frequency_cm-1": 1081, "symmetry": "B1 (∥ a)", "relative_intensity": 54, "raman_active": true, "kinetic_energy": "O 46%, H 43%"}, {"frequency_cm-1": 1083, "symmetry": "A2", "relative_intensity": null, "raman_active": true, "kinetic_energy": "O 46%, H 42%"}, {"frequency_cm-1": 1101, "symmetry": "A1 (∥ c)", "relative_intensity": 5, "raman_active": true, "kinetic_energy": "O 58%, H 25%, P 17%", "motion": "stretches P–O antisymmetrically"}, {"frequency_cm-1": 1107, "symmetry": "B2 (∥ b)", "relative_intensity": 32, "raman_active": true, "kinetic_energy": "O 70%, P 17%", "motion": "stretches P–O"}, {"frequency_cm-1": 1418, "symmetry": "A1 (∥ c)", "relative_intensity": 3, "raman_active": true, "kinetic_energy": "H 86%", "motion": "bends NH₄ groups"}, {"frequency_cm-1": 1420, "symmetry": "B2 (∥ b)", "relative_intensity": 14, "raman_active": true, "kinetic_energy": "H 87%", "motion": "bends NH₄ groups"}, {"frequency_cm-1": 1473, "symmetry": "A1 (∥ c)", "relative_intensity": 13, "raman_active": true, "kinetic_energy": "H 87%", "motion": "bends NH₄ groups"}, {"frequency_cm-1": 1482, "symmetry": "B2 (∥ b)", "relative_intensity": 3, "raman_active": true, "kinetic_energy": "H 87%", "motion": "bends NH₄ groups"}, {"frequency_cm-1": 1485, "symmetry": "A2", "relative_intensity": null, "raman_active": true, "kinetic_energy": "H 87%", "motion": "bends NH₄ groups"}, {"frequency_cm-1": 1485, "symmetry": "B1 (∥ a)", "relative_intensity": 10, "raman_active": true, "kinetic_energy": "H 87%", "motion": "bends NH₄ groups"}, {"frequency_cm-1": 1712, "symmetry": "B1 (∥ a)", "relative_intensity": 0, "raman_active": true, "kinetic_energy": "H 100%", "motion": "bends NH₄ groups"}, {"frequency_cm-1": 1712, "symmetry": "A2", "relative_intensity": null, "raman_active": true, "kinetic_energy": "H 100%", "motion": "bends NH₄ groups"}, {"frequency_cm-1": 1721, "symmetry": "A1 (∥ c)", "relative_intensity": 3, "raman_active": true, "kinetic_energy": "H 100%", "motion": "bends NH₄ groups"}, {"frequency_cm-1": 1722, "symmetry": "B2 (∥ b)", "relative_intensity": 0, "raman_active": true, "kinetic_energy": "H 100%", "motion": "bends NH₄ groups"}, {"frequency_cm-1": 2518, "symmetry": "A1 (∥ c)", "relative_intensity": 4, "raman_active": true, "kinetic_energy": "H 97%", "motion": "stretches P–H"}, {"frequency_cm-1": 2519, "symmetry": "B2 (∥ b)", "relative_intensity": 0, "raman_active": true, "kinetic_energy": "H 97%", "motion": "stretches P–H"}, {"frequency_cm-1": 2542, "symmetry": "A1 (∥ c)", "relative_intensity": 3, "raman_active": true, "kinetic_energy": "H 97%", "motion": "stretches P–H"}, {"frequency_cm-1": 2544, "symmetry": "B2 (∥ b)", "relative_intensity": 0, "raman_active": true, "kinetic_energy": "H 97%", "motion": "stretches P–H"}, {"frequency_cm-1": 3174, "symmetry": "A1 (∥ c)", "relative_intensity": 42, "raman_active": true, "kinetic_energy": "H 95%", "motion": "stretches N–H"}, {"frequency_cm-1": 3186, "symmetry": "B2 (∥ b)", "relative_intensity": 29, "raman_active": true, "kinetic_energy": "H 95%", "motion": "stretches N–H"}, {"frequency_cm-1": 3296, "symmetry": "A1 (∥ c)", "relative_intensity": 43, "raman_active": true, "kinetic_energy": "H 95%", "motion": "stretches N–H"}, {"frequency_cm-1": 3309, "symmetry": "B2 (∥ b)", "relative_intensity": 0, "raman_active": true, "kinetic_energy": "H 95%", "motion": "stretches N–H"}, {"frequency_cm-1": 3312, "symmetry": "A2", "relative_intensity": null, "raman_active": true, "kinetic_energy": "H 91%", "motion": "stretches N–H antisymmetrically"}, {"frequency_cm-1": 3312, "symmetry": "B1 (∥ a)", "relative_intensity": 70, "raman_active": true, "kinetic_energy": "H 91%", "motion": "stretches N–H antisymmetrically"}, {"frequency_cm-1": 3534, "symmetry": "A1 (∥ c)", "relative_intensity": 4, "raman_active": true, "kinetic_energy": "H 93%", "motion": "stretches N–H antisymmetrically"}, {"frequency_cm-1": 3535, "symmetry": "B2 (∥ b)", "relative_intensity": 6, "raman_active": true, "kinetic_energy": "H 93%", "motion": "stretches N–H antisymmetrically"}]}, "structure": {"cell": {"a": 5.306, "b": 9.335, "c": 12.364}, "sites": [["N", "4a", 0, 0.1719, 0], ["H", "4a", 0, 0.0973, 0.0619], ["H", "4a", 0, 0.1712, 0.5501], ["H", "4a", 0, 0.2706, 0.0347], ["H", "4a", 0, 0.5, 0.2339], ["H", "8b", 0.1602, 0.1617, 0.9538], ["V", "4a", 0, 0.1702, 0.2916], ["P", "4a", 0, 0.1625, 0.663], ["P", "4a", 0, 0.4963, 0.8465], ["O", "4a", 0, 0.0024, 0.6875], ["O", "4a", 0, 0.3495, 0.3904], ["O", "8b", 0.2373, 0.4173, 0.8846], ["O", "8b", 0.2381, 0.2387, 0.7002]], "relaxed_in": "r²SCAN+U+rVV10 (U = 1 eV on V)", "starting_structure": "a calculated one from the Materials Cloud three-dimensional crystals database, as copied in the data set Massive Atomic Diversity"}, "ground_state": {"method": "r²SCAN+U+rVV10", "program": "dft", "energy_above_hull_meV_per_atom": 0, "magnetic_order": "antiferromagnetic"}, "notes_on_the_results": {"notes": ["The second strongest line, at 1037 cm⁻¹, is 86% as strong as the strongest, so a small error could make them change places.", "The Born charges, as means over directions and each element's atoms, are −0.66 for N, 0.26 for H, 3.76 for V, 3.27 for P and −1.87 for O. A line's dipole needn't follow from the mean Born charges, since their principal values run from −0.27 to 1.18 for H, from 2.61 to 4.69 for V, from 1.45 to 4.12 for P and from −3.66 to −0.94 for O.", "The remaining notes are on the crystal's structure and ground state.", "The crystal's relaxation began in space group P6_3mc with 32 atoms in the primitive cell, and didn't keep that symmetry."]}, "run_times": {"this_property": ["r²SCAN+U+rVV10 finite-difference Γ-point phonons with their ground state (64 atoms, 36 k-points, spin-polarised): 64 min on 16 vCPUs (AMD EPYC).", "r²SCAN+U+rVV10 single point with Berry-phase polarisation, 97 runs (64 atoms, 72 k-points, spin-polarised): 32 s to 6.2 min each on 16 vCPUs, summing to 5.3 h.", "HSE06 single point (64 atoms, 8 k-points, spin-polarised): 43 min on 16 vCPUs (Intel Xeon).", "HSE06 DFPT permittivity and Born charges with their ground state (64 atoms, 8 k-points, further k-points of its own for the field's response, spin-polarised): 19 min on 32 vCPUs (Intel Xeon).", "Together these used 124 vCPU-hours."]}}